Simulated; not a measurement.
{"formula": "SrAl2Si2O8", "space_group": "C2/c", "property": "core-level binding energy in X-ray photoemission", "of": {"line": "Al 2p3/2"}, "method": {"name": "HSE06 without the valence electrons' spin–orbit coupling, with a core electron taken out of one atom in a supercell of 52 atoms, and the valence electrons relaxed (ΔSCF)", "program": "dft", "known_error": "In our tests without moments, this calculation in HSE06 missed 25 measured lines of B to Ti by 0.45 eV on average, mostly on the low side."}, "notes": ["The hole leaves the supercell charged. The DFT code adds 0.91 eV for its periodic images, with the electrons' permittivity of 2.5 that it gives in r²SCAN.", "Counted from the valence band's top, an energy tells as much of that top as of the atom's charge, and a spectrum that is counted from the Fermi level would lie higher.", "The sites of Al are numbered as the structure lists them, and a value without a site is the mean over its atoms.", "The energies are the calculation's own, with no measured line to set their scale. In the supercell, the DFT code's search for a lower state of the electrons was off. Satellites, vibrations and surfaces are left out.", "The remaining notes are on the crystal's structure and ground state.", "A real form can lie above another if it is made at high pressure or temperature. DFT can also misrank two forms, as r²SCAN puts rutile above anatase, and hcp Co above bcc.", "The gap in r²SCAN is typically 20 to 30% too narrow, by our tests."], "values": {"binding_energy_from_the_valence_band_top_eV": 70.72, "binding_energy_from_the_valence_band_top_by_site_eV": {"Al1": 70.68, "Al2": 70.76}, "counted_from": "the valence band's top"}, "structure": {"cell": {"a": 13.088, "b": 13, "c": 8.405, "beta": 99.95}, "sites": [["Sr", "8f", 0.1847, 0.2473, 0.202], ["Al", "8f", 0.0799, 0.3704, 0.5231], ["Al", "8f", 0.1332, 0.0728, 0.8863], ["Si", "8f", 0.0786, 0.1371, 0.5126], ["Si", "8f", 0.1416, 0.4237, 0.8992], ["O", "8f", 0.0461, 0.1319, 0.9948], ["O", "8f", 0.0545, 0.3742, 0.9923], ["O", "8f", 0.1078, 0.25, 0.4473], ["O", "8f", 0.1196, 0.0593, 0.3876], ["O", "8f", 0.1318, 0.4532, 0.3952], ["O", "8f", 0.1386, 0.1242, 0.6969], ["O", "8f", 0.1437, 0.3754, 0.7224], ["O", "8f", 0.2498, 0.3785, 0.0042]], "relaxed_in": "r²SCAN", "starting_structure": "a calculated one from the Materials Project"}, "ground_state": {"method": "r²SCAN", "program": "dft", "energy_above_hull_meV_per_atom": 9, "magnetic_order": "none"}, "notes_on_the_results": {"notes": ["The same calculation in plain r²SCAN gives a mean of 73.08 eV. Part of that difference is the core's own, and alike in all of the element's crystals.", "The remaining notes are on the crystal's structure and ground state.", "The crystal lies 9 meV per atom above another structure of this formula, one from OQMD in space group P2_1/c."]}, "run_times": {"this_property": ["HSE06 single point (52 atoms, 9 k-points): 35 s on 16 vCPUs (AMD EPYC).", "r²SCAN DFPT permittivity and Born charges with their ground state (52 atoms, 18 k-points, further k-points of its own for the field's response): 41 s on 16 vCPUs (AMD EPYC).", "pydefect, image-charge correction: 2 s on 4 vCPUs (AMD EPYC).", "HSE06 ΔSCF core-level binding energy from a ground state and a spin-polarised core-hole run, 2 runs (52 atoms, 9 k-points): 20 to 25 min each on 16 vCPUs (AMD EPYC).", "r²SCAN single point (52 atoms, 9 k-points): 16 s on 4 vCPUs (AMD EPYC).", "r²SCAN ΔSCF core-level binding energy from a ground state and a spin-polarised core-hole run, 2 runs (52 atoms, 9 k-points): 48 to 61 s each on 16 vCPUs (AMD EPYC).", "Together these used 13 vCPU-hours."]}}